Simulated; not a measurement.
{"formula": "MgTeO4", "space_group": "P2/c", "property": "point defect", "of": {"defect": "Sm on Mg's site"}, "method": {"name": "HSE06 supercell at one k-point, with the atoms held where r²SCAN left them after a search in PBEsol, and corrected for its size, with the 4f electrons of Sm held in the core, as many as Sm³⁺ has", "program": "VASP 6.6.1, with our DFT code for the band gap and the permittivities, and pydefect 0.10.1 for the correction", "known_error": "This sort of defect wasn't checked systematically, but donors' levels deeper than 0.1 eV were 0.3 eV from measured ones on average, and anion vacancies' 0.5 eV; any level at which the 4f shell of Sm gains or loses an electron is missing, and so is any charge that needs one."}, "notes": ["Charges from +1 to −1 were calculated, in a supercell of 96 atoms whose images lie 10.9 Å apart. There, at one mean-value k-point, away from Γ, VASP relaxed ten defect structures with PBEsol, and then, with r²SCAN, the best at each charge that the defect held. A relaxation stops, often at its first step in the second functional, once it is predicted to gain under 4 meV more in the first or 8 meV in the second, and that gain is counted. One that runs out of steps may have up to 50 meV left. The size correction (after Kumagai and Oba) uses a static permittivity of 8.5 to 11.0 by axis.", "Only the nearest neighbours are listed, so longer bonds may be left out.", "The remaining notes are on the crystal's structure and ground state.", "The gap in r²SCAN is typically 20 to 30% too narrow, by our tests."], "caution": "Some of these results are doubtful; see the notes after them.", "values": {"host_band_gap_eV": 3.62, "stable_charges": [1, 0], "further_charges_may_be_stable": true, "transition_levels": [{"charges": "+1/0", "above_valence_band_eV": null, "below_conduction_band_eV": null}]}, "structure": {"cell": {"a": 4.689, "b": 5.599, "c": 5.038, "beta": 93.11}, "sites": [["Mg", "2e", 0, 0.1525, 0.25], ["Te", "2f", 0.5, 0.6662, 0.25], ["O", "4g", 0.24, 0.1229, 0.5949], ["O", "4g", 0.2818, 0.395, 0.0665]], "relaxed_in": "r²SCAN", "starting_structure": "a calculated one from the Materials Project"}, "ground_state": {"method": "r²SCAN", "program": "our DFT code", "energy_above_hull_meV_per_atom": 0, "magnetic_order": "none"}, "notes_on_the_results": {"notes": ["VASP then ran HSE06 on two of the defect's structures and on the perfect cell, with the atoms held. Those are the states that were stable in r²SCAN or might become so, and the hybrid hasn't tested any other charge. The valence-band top is the perfect cell's highest level, moved by r²SCAN's step from its k-point to the true top, and the gap of 3.6 eV is HSE06's by our DFT code. These values leave out spin–orbit coupling, which hardly changes the ground state's gap.", "As the Fermi level rises through the gap, the defect's charge goes from +1 to 0. (+1/0) isn't settled: at a charge of 0, the study in r²SCAN, with self-interaction taken out, traps its electron, and the hybrid binds it less than that study does, and by under 0.6 eV if at all, on a structure from that study. It isn't known whether the defect can turn negative.", "Counting from the valence-band top, the study from r²SCAN's energies, in the same gap, has (+1/0) at 2.95 eV. That study's energy at a charge of 0 isn't plain r²SCAN's, whose self-interaction tends to spread a carrier. The trapped electron's energy is taken from its orbital, as calculated in the same structure without that carrier. Not all of that study's levels are settled.", "At a charge of +1, it has 6 O at 2.22 to 2.32 Å, where Mg had 6 O at 2.02 to 2.14 Å.", "With self-interaction taken out, the study in r²SCAN traps an electron 0.67 eV from the conduction-band bottom, at a charge of 0. Methods can differ by half an eV or more on such a carrier, even on one structure.", "The 4f electrons of Sm are held in the core, so any band edge, level or trapping that they would bring is left out. At a charge of −1 the extra electrons spread widely from each of the search's usual starting structures that settled in PBEsol, whose conduction band lies too low. So four distorted starting structures were relaxed again at a k-point where that band lies 0.35 eV higher. None gave a settled structure with those electrons localised in the gap. A DX centre isn't ruled out.", "These further numbers aren't settled. A state at a charge of 0 isn't counted, since a carrier is bound less than in r²SCAN with its self-interaction taken out. If it is counted, then by HSE06's own states, at +1 and 0, (+1/0) lies 0.12 eV below the conduction-band bottom.", "No starting structure put a second electron into the first one's distortion, so a state with two may lie lower than any here, which would deepen its level or add one.", "HSE06 often makes so wide a gap too narrow, by a few tenths of an eV or, in the widest, by over 2 eV, so levels may lie further from one edge or both than is given, and one just inside the true gap may be missed."]}, "run_times": {"this_property": ["Our DFT code, r²SCAN single point (12 atoms, 72 k-points): 8 s on 4 vCPUs (Intel Xeon Platinum 8488C).", "Our DFT code, HSE06 single point with band energies (12 atoms, 72 k-points, bands at 1 k-point): 50 s on 16 vCPUs (Intel Xeon).", "Our DFT code, r²SCAN single point with band energies (12 atoms, 160 k-points, bands at 4 k-points): 12 s on 4 vCPUs (Intel Xeon).", "Our DFT code, r²SCAN DFPT Γ-point phonons, permittivity and Born charges with their ground state (12 atoms, 108 k-points, further k-points of its own for the field's response): 76 s on 4 vCPUs (AMD EPYC).", "pydefect, finite-size charge corrections, 17 runs: 2 to 4 s each on 4 vCPUs, summing to 46 s.", "Its runs, timed or not, include those on the perfect crystal, and the semilocal search for the defect's structures."]}}